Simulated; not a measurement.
{"formula": "Ni8Al", "space_group": "I4/mmm", "property": "magnetic moments under pressure", "method": {"name": "r²SCAN, from cells of slightly less and more volume with the shape and atoms relaxed, at 0 K", "program": "dft", "known_error": "In our tests of r²SCAN on three strongly magnetic metals, the net moment's fall with pressure was within 12% of the measured one in two of them, but three times too small in YFe₂, and in 29 crystals whose d ln m/d ln V was 1 or more, another meta-GGA found no magnetic order in half, and typically differed by a factor of two in the rest."}, "notes": ["The remaining notes are on the crystal's structure and ground state.", "r²SCAN can give a metal moments that are too large, or that the real one lacks, and can choose the wrong order."], "values": {"log_moment_slope_with_log_volume": 1.28, "hydrostatic_bulk_modulus_GPa": 210}, "structure": {"cell": {"a": 7.411, "c": 3.506}, "sites": [["Ni", "8h", 0.3322, 0.3322, 0], ["Ni", "8i", 0.3348, 0, 0], ["Al", "2a", 0, 0, 0]], "relaxed_in": "r²SCAN", "starting_structure": "a calculated one from the Alexandria database"}, "ground_state": {"method": "r²SCAN", "program": "dft", "energy_above_hull_meV_per_atom": 24, "magnetic_order": "ferromagnetic"}, "notes_on_the_results": {"notes": ["With 2% less and more volume (steps of 0.02 in ln V), and the shape and atoms relaxed, in the same magnetic order, the pressure changes by +4.41 and −3.99 GPa, which is a bulk modulus of 210 GPa. Each 1% of volume changes a by 0.33% and c by 0.34%.", "The integral of the spin density's size, which is 0.59 μB per atom, changes by −2.37% when squeezed and by +2.74% when stretched, so d ln m/d ln V is 1.28. The net moment changes by −0.083 and +0.102 μB per formula unit."]}, "run_times": {"this_property": ["r²SCAN relaxation in a fixed cell, 5 runs (9 atoms, 1,029 k-points, spin-polarised): from 13 s (1 step) to 24 s (3 steps) on 16 vCPUs (AMD EPYC), summing to 99 s."]}}